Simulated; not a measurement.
{"subject": "Diffusion of one Ge adatom on Pd(100)", "series": ["Adatoms on Pd(100), in which the adatom changes", "Ge adatoms on metals' fcc (100) faces, in which the substrate's metal changes"], "substrate": "The cell has Pd₈₀ and one adatom, in 10.96 × 10.96 Å at 90°, and is 23.2 Å high. It was cut from the fcc crystal (a = 3.875 Å in PBEsol), with close-packed rows along x, and its lowest 32 atoms are held. The clean slab was relaxed in each semilocal method, also from one random shake, which found nothing lower by over 0.02 eV. No other reconstruction was tried, whatever the real face does.", "method": {"PBEsol": "Plane-wave PAW in the DFT code, with a cutoff of 420 eV (the middle of a smooth one), 3 × 3 k-points centred on Γ, Gaussian smearing of 0.15 eV extrapolated to zero, and a dipole correction. Sites and saddles were run without spin, unless a test of each found a lower magnetic state. Each site and saddle is converged to 0.03 eV/Å on DFT's own forces, and each saddle's DFT curvature along its path is negative or nearly zero, unless a doubt says otherwise. Forces had an SCF tolerance of 1e-6 eV an atom, which is looser than the default. Each energy had the default, and the program's search for lower electronic states. In a magnetic slab that search keeps the order of the slab's moments.", "r²SCAN+rVV10": "Converged in the same way at its own lattice constant (+0.4%), with a cutoff of 450 eV. Its points began at PBEsol's, and it had no search of its own for other sites or paths.", "RPBE": "Converged in the same way at its own lattice constant (+2.7%), with a cutoff of 420 eV. Its points began at PBEsol's, and it had no search of its own for other sites or paths.", "search": "The learned potential PET-MAD-S v1.6.0, corrected to this case's 15 PBEsol points, proposed the structures. From 5 unlike places it found 1 site and traced 1 path between sites, and 2 exchanges with one surface atom, of which DFT followed the lowest if it came within about 0.6 eV of the hops. Every energy here is DFT's, but which sites a saddle joins, and the stability of each point in other directions, rest on that corrected potential.", "left_out": "The energies have no zero-point or thermal part, and no spin–orbit coupling. The cell is neutral, and the surface has no defects but those named."}, "known_errors": ["Against 87 measured barriers on flat faces, mostly of metals, r²SCAN+rVV10's median error is 26% (0.08 eV), more often too high than too low, which misses our mark of 20%. Between cases that share an adatom or a substrate and differ by over 0.1 eV, it has the right order in 169 of 186 pairs, with a mean error of 47% of the mean difference. The measurements have errors too, and those of different laboratories sometimes differ severalfold. On the 67 that all three have, the median errors are 25% in r²SCAN+rVV10, 26% in PBEsol and 19% in RPBE.", "Against 26 measured adsorption energies of metal atoms, nearly all on metals, r²SCAN+rVV10's median error is 26% (0.53 eV; always guessing the measured median gives 15%), and it binds too strongly in 21. That misses our mark of 10%.", "A harder search from other starts, begun on another potential, was made for 24 random cases of this sort. It changed none of 31 barriers by over 0.03 eV, and 2 more had a value in only one of the searches. Rearranged structures are only met by chance, and it met one over 0.1 eV below the usual search's lowest in 1 of those cases. In one its lowest site was 1.6 eV (20%) higher.", "In 15 random cases on flat metals, two more layers with a finer k-mesh and more vacuum changed barriers by a mean of 0.01 eV (2% of their mean size) and at most 0.03 eV, and adsorption energies by a mean of 0.04 eV (1% or less of their mean size) and at most 0.14 eV. In 1 case the larger cell gave no barrier. In one more the two cells' lowest sites were unlike structures, 2.8 eV apart.", "In 11 random cases on flat metals, a wider cell changed barriers by a mean of 0.01 eV (3% of their mean size) and at most 0.07 eV, and adsorption energies by a mean of 0.04 eV (1% of their mean size) and at most 0.11 eV. In one more the two cells' lowest sites were unlike structures, 1.1 eV apart."], "meanings": "An adsorption energy is from the clean slab and the free atom, and is negative where the atom binds. A barrier for hopping is the highest saddle on the lowest route that was found from the adatom's lowest site to a copy of it, less that site's energy. A structure counts as rearranged, and not as a site, if an atom of the slab has left its place, or if the adatom lies over 2 Å below where it would touch the slab from above (by covalent radii). In an exchange the adatom takes a surface atom's place, and that atom becomes the adatom. Its barrier also counts from the lowest site.", "doubts": ["Some of these results are doubtful; see the notes after them."], "energies_eV": {"barrier for hopping, in the easiest direction": {"PBEsol": 1.211, "r²SCAN+rVV10": 1.204, "RPBE": 1.07}, "barrier for exchange with a surface atom": {"PBEsol": 0.768, "r²SCAN+rVV10": 0.757, "RPBE": 0.57}, "adsorption energy": {"PBEsol": -6.42, "r²SCAN+rVV10": -6.18, "RPBE": -5.274}}, "agreement_between_methods": ["The barrier for hopping spans 0.141 eV among these 3 methods, or 12% of their mean size.", "The adsorption energy spans 1.146 eV among these 3 methods, or 19% of their mean size.", "Of the easiest hop and exchange, exchange is lower in PBEsol, r²SCAN+rVV10 and RPBE.", "They agree on the sign of each energy that more than one of them gives."], "rates_per_second": {"about": "At 25, 100, 250 and 400 °C, for crossing one copy of that saddle from the site that its barrier counts from, by transition-state theory with no tunnelling or recrossing. Every method takes PBEsol's prefactors, which treat the adatom alone, on a held slab, as a quantum harmonic oscillator. The prefactors haven't been checked against measurements, and an error of 0.1 eV in a barrier changes a rate 49-fold at 25 °C and 5.6-fold at 400 °C.", "hopping, in the easiest direction": {"prefactor": "5.0e12, 4.9e12, 4.9e12, 4.9e12 (from vibrations of 5.0, 5.5 and 5.5 THz at the site, and 4.8 and 6.5 THz across the saddle)", "PBEsol": "1.7e-8, 2.2e-4, 1.1e1, 4.2e3", "r²SCAN+rVV10": "2.2e-8, 2.7e-4, 1.2e1, 4.7e3", "RPBE": "4.1e-6, 1.7e-2, 2.4e2, 4.8e4", "fastest_over_slowest": "2.4e2, 80, 23, 11"}, "exchange with a surface atom": {"prefactor": "5.0e12, 4.9e12, 4.9e12, 4.9e12 (assumed to be that for hopping in the easiest direction, so these rates may be tenfold off or more)", "PBEsol": "5.2e-1, 2.1e2, 2.0e5, 8.7e6", "r²SCAN+rVV10": "7.9e-1, 2.9e2, 2.5e5, 1.0e7", "RPBE": "1.1e3, 9.9e4, 1.6e7, 2.6e8", "fastest_over_slowest": "2.2e3, 4.7e2, 81, 30"}}, "routes_in_PBEsol": {"barrier for hopping, in the easiest direction": "Routes of this height span the whole plane. On the corrected potential one of them has 1 move, of 2.7 Å, and advances by (0.0, 2.7) Å.", "barrier for exchange with a surface atom": "On the corrected potential the Pd atom that is pushed out ends 3.4 Å from where the adatom was."}, "sites_and_saddles_in_PBEsol": {"lowest site": {"place": "a fourfold hollow", "nearest_neighbours_A": "4 Pd at 2.38", "height_over_the_clean_slab's_outermost_atom_A": 1.32, "most_displaced_atom_of_the_slab": "Pd, by 0.13 Å", "adatom's_Bader_charge_e": 0.54, "adatom's_Hirshfeld_moment_muB": 0.0, "change_in_the_work_function_eV": -0.09, "atoms_around_the_adatom_A": "Ge 0.00 0.00 0.00; Pd -1.44 1.44 -1.23; Pd -1.44 -1.44 -1.23; Pd 1.44 1.44 -1.23; Pd 1.44 -1.44 -1.23; Pd 0.00 0.00 -3.14"}, "saddle of the hop": {"energy_over_the_lowest_site_eV": 1.211, "place": "a bridge", "nearest_neighbours_A": "2 Pd at 2.30", "height_over_the_clean_slab's_outermost_atom_A": 1.81, "most_displaced_atom_of_the_slab": "Pd, by 0.09 Å", "adatom's_Bader_charge_e": 0.55, "adatom's_Hirshfeld_moment_muB": 0.0, "change_in_the_work_function_eV": -0.2, "adatom's_rough_share_of_the_motion_along_the_path": 0.94, "atoms_around_the_adatom_A": "Ge 0.00 0.00 0.00; Pd 1.45 0.00 -1.78; Pd -1.46 0.00 -1.78; Pd -1.37 -2.74 -1.78; Pd 1.37 -2.74 -1.78; Pd -1.37 2.74 -1.78; Pd 1.37 2.74 -1.78; Pd 0.00 -1.37 -3.70; Pd 0.00 1.37 -3.70"}, "saddle of the exchange": {"energy_over_the_lowest_site_eV": 0.768, "nearest_neighbours_A": "1 Pd at 2.32, 2 Pd at 2.35, 1 Pd at 2.45, 1 Pd at 2.73", "height_over_the_clean_slab's_outermost_atom_A": 0.46, "most_displaced_atom_of_the_slab": "Pd, by 1.60 Å, with its neighbours 1 Ge at 2.32, 2 Pd at 2.53, 1 Pd at 2.87 Å", "adatom's_Bader_charge_e": 0.63, "adatom's_Hirshfeld_moment_muB": 0.0, "change_in_the_work_function_eV": -0.07, "adatom's_rough_share_of_the_motion_along_the_path": 0.59, "atoms_around_the_adatom_A": "Ge 0.00 0.00 0.00; Pd -1.57 -1.57 0.67; Pd -0.91 2.13 -0.39; Pd 2.13 -0.91 -0.39; Pd 0.57 0.57 -2.32; Pd 1.91 1.91 -0.39; Pd 0.62 -2.14 -2.29; Pd -2.14 0.62 -2.29; Pd -2.08 -2.08 -2.25; Pd -3.64 -0.66 -0.46; Pd -0.66 -3.64 -0.46; Pd 3.32 0.59 -2.36; Pd 0.59 3.32 -2.36; Pd -3.60 2.04 -0.44; Pd 2.04 -3.60 -0.44"}, "end of the exchange": {"nearest_neighbours_A": "1 Pd at 2.34, 1 Pd at 2.48, 2 Pd at 2.56, 2 Pd at 2.57, 1 Pd at 2.66", "height_over_the_clean_slab's_outermost_atom_A": -0.18, "most_displaced_atom_of_the_slab": "Pd, by 2.07 Å, with its neighbours 1 Ge at 2.34, 2 Pd at 2.58, 1 Pd at 2.77 Å", "place": "in the place of the atom that it pushed out", "adatom's_Bader_charge_e": 0.63, "adatom's_Hirshfeld_moment_muB": 0.0, "change_in_the_work_function_eV": -0.19, "atoms_around_the_adatom_A": "Ge 0.00 0.00 0.00; Pd -1.20 -1.20 1.62; Pd 1.24 1.24 -1.75; Pd 2.55 -0.14 0.22; Pd -0.14 2.55 0.22; Pd 1.21 -1.53 -1.67; Pd -1.53 1.21 -1.67; Pd -1.50 -1.50 -1.61; Pd -0.08 -3.04 0.20; Pd -3.04 -0.08 0.20; Pd -0.16 -0.16 -3.64; Pd 2.62 2.62 0.19; Pd 2.63 -2.92 0.20; Pd -2.92 2.63 0.20; Pd -2.90 -2.90 0.24"}}, "clean_surface": {"work_function_eV": {"PBEsol": 5.24, "r²SCAN+rVV10": 5.14, "RPBE": 4.89}, "top_layer's_d_band_centre_from_the_Fermi_level_eV": {"PBEsol": {"Pd": -1.73}}, "largest_Hirshfeld_moment_of_an_atom_muB": {"PBEsol": 0.0, "r²SCAN+rVV10": 0.47, "RPBE": 0.32}}, "free_atom": {"moment_muB": {"PBEsol": 2.0, "r²SCAN+rVV10": 2.0, "RPBE": 2.0}}, "notes_on_the_results": {"doubts": ["For the saddle of the hop and saddle of the exchange, the program warned in RPBE that it couldn't confirm the electronic state as the lowest.", "The clean slab is magnetic in r²SCAN+rVV10 (up to 0.47 μB on an atom) and RPBE (up to 0.32 μB on an atom), but not in PBEsol. That magnetism may be an error of the functional, which its values then carry."]}, "run_times": ["r²SCAN+rVV10 relaxation of a bulk metal in the DFT code (1 atoms): 9 s on 8 vCPUs (AMD EPYC).", "r²SCAN+rVV10 relaxation of a clean slab (80 atoms): 1,175 s on 16 vCPUs (AMD EPYC).", "PBEsol relaxation of a bulk metal in the DFT code (1 atoms): 7 s on 8 vCPUs (AMD EPYC).", "PBEsol relaxation of a clean slab, 2 runs (80 atoms): 53 to 284 s each on 16 vCPUs (AMD EPYC).", "search for sites and paths on the learned potential PET-MAD-S v1.6.0 (81 atoms): 161 s on 8 vCPUs (AMD EPYC).", "PBEsol single points that steer the search in the DFT code, 3 runs (81 atoms): 12 to 21 s each on one H100.", "search for sites and paths on the learned potential PET-MAD-S v1.6.0, corrected to the DFT points so far, 2 runs (81 atoms): 235 to 288 s each on 8 vCPUs (Intel Xeon).", "PBEsol points that settle a minimum, and its search for lower states, in the DFT code, 2 runs (81 atoms): 37 to 45 s each on one H100.", "PBEsol points that settle a saddle, and its search for lower states, in the DFT code, 2 runs (81 atoms): 34 to 61 s each on one H100.", "PBEsol single point of a clean slab, with the search for lower states, in the DFT code (80 atoms): 264 s on 16 vCPUs (AMD EPYC).", "PBEsol states of a free atom in the DFT code (1 atoms): 44 s on 8 vCPUs (Intel Xeon).", "PBEsol single points for the adatom's vibrations in the DFT code, 2 runs (81 atoms): 27 to 28 s each on one H100.", "r²SCAN+rVV10 single point of a clean slab, with the search for lower states, in the DFT code (80 atoms): 378 s on 16 vCPUs (AMD EPYC).", "r²SCAN+rVV10 states of a free atom in the DFT code (1 atoms): 199 s on 8 vCPUs (Intel Xeon).", "r²SCAN+rVV10 points that settle a minimum, and its search for lower states, in the DFT code (81 atoms): 41 s on one H100.", "r²SCAN+rVV10 points that settle a saddle, and its search for lower states, in the DFT code, 2 runs (81 atoms): 48 to 52 s each on one H100.", "RPBE relaxation of a bulk metal in the DFT code (1 atoms): 12 s on 8 vCPUs (AMD EPYC).", "RPBE relaxation of a clean slab, 2 runs (80 atoms): 61 to 484 s each on 16 vCPUs (AMD EPYC).", "RPBE single point of a clean slab, with the search for lower states, in the DFT code (80 atoms): 442 s on 16 vCPUs (AMD EPYC).", "RPBE states of a free atom in the DFT code (1 atoms): 73 s on 8 vCPUs (AMD EPYC 9755).", "RPBE points that settle a minimum, and its search for lower states, in the DFT code (81 atoms): 31 s on one H100.", "RPBE points that settle a saddle, and its search for lower states, in the DFT code, 2 runs (81 atoms): 50 to 62 s each on one H100."]}